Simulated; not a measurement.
{"formula": "CeAuSn", "space_group": "P6_3/mmc", "property": "band gap", "method": {"name": "HSE06, without phonons or spin–orbit coupling", "program": "dft", "known_error": "In our tests HSE06 closed several narrow gaps, of up to 0.3 eV, and an optical one of 0.75 eV. A zero can also be false where the real crystal has a lower symmetry."}, "notes": ["The remaining notes are on the crystal's structure and ground state.", "A real form can lie above another if it is made at high pressure or temperature. DFT can also misrank two forms, as r²SCAN puts rutile above anatase, and hcp Co above bcc.", "r²SCAN leaves the 4f electron of trivalent Ce at the Fermi level, which can make an insulator a metal. A partly filled 4f shell has several states in r²SCAN, and a calculation can end in one that is up to 0.1 eV per atom above the lowest.", "r²SCAN can give a metal moments that are too large, or that the real one lacks, and can choose the wrong order."], "caution": "The crystal's structure or ground state is in some doubt; see the notes after the results.", "structure": {"cell": {"a": 4.71, "c": 8.118}, "sites": [["Ce", "2a", 0, 0, 0], ["Au", "2c", "1/3", "2/3", 0.25], ["Sn", "2d", "1/3", "2/3", 0.75]], "relaxed_in": "r²SCAN", "starting_structure": "a calculated one from the Materials Project"}, "values": {"band_gap_eV": 0.0}, "ground_state": {"method": "r²SCAN", "program": "dft", "energy_above_hull_meV_per_atom": 35, "band_gap_eV": 0.0, "band_gap_with_spin_orbit_eV": 0.0, "magnetic_order": "antiferromagnetic", "kind_of_order_is_decided_in_this_method": false}, "notes_on_the_results": {"notes": ["The remaining notes are on the crystal's structure and ground state.", "The crystal lies 35 meV per atom above another structure of this formula, one built by analogy with a form of SmAuSn, in space group F-43m.", "The magnetic order is undecided, since the lowest states are too close to rank with confidence.", "Spin–orbit coupling takes the ground state's density of states at the Fermi level from 0.24 to 0.30 per eV per atom."]}, "run_times": {"this_property": ["HSE06 single point with band energies (12 atoms, 54 k-points, bands at 7 k-points, spin-polarised): 23 min on 16 vCPUs (AMD EPYC).", "HSE06 single point with band energies (12 atoms, 54 k-points, bands at 7 k-points, spin-polarised): 7.3 min on 32 vCPUs (AMD EPYC).", "PBEsol+U single point, 2 runs (12 atoms, 12 k-points, spin-polarised): 23 to 54 s each on 4 vCPUs (AMD EPYC).", "PBEsol+U search for the lowest filling of the orbitals (12 atoms, 12 k-points, spin-polarised, light settings): 66 s on 4 vCPUs (AMD EPYC).", "Together these used 10 vCPU-hours."]}}